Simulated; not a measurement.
{"formula": "ScRuGa", "space_group": "Imma", "property": "surface energy and work function", "of": {"face": "(1 0 1)", "terminations": ["Ga, with Sc at 0.58 Å beneath it as cut", "Sc, with Ru2Ga at 1.50 Å beneath it as cut"]}, "method": {"name": "r²SCAN on a slab", "program": "dft", "known_error": "In our r²SCAN tests on four faces of Fe and Ni, work functions were 0.25 to 1.0 eV too low, and Fe's mean surface energy matched measurement; other magnets' are untested."}, "notes": ["The slab was started in the crystal's magnetic order, and no other was tried at the face.", "The surface stress is rough: in our test on one face of a metal, it went from 0.8 to 1.9 N/m with the mesh and the thickness.", "The moments are sizes, for each element's outermost atoms, however deep those lie. Each is within a sphere whose radius is about 0.4 of its atom's shortest bond, so a change in that bond at the face changes the value by that alone.", "The cut breaks 21.2 Sc–Ga (2.99 to 3.12 Å), 16.9 Sc–Ru (3.10 Å), 12.7 Sc–Sc (3.02 to 3.34 Å), 8.5 Ru–Ga (2.56 Å) and 4.2 Ga–Ga (2.61 Å) bonds per nm², for the two new faces together.", "The slab's two sides differ, so its energy and stress are their means, and any pair of numbers is in the order of the terminations.", "The slab is bare and stoichiometric. A learned potential (PET-OMat) chose its cut and starting positions, from which r²SCAN relaxed it, with its middle held. A reconstruction may have been missed, and no other thickness was tried."], "caution": "The crystal's structure or ground state is in some doubt; see the notes after the results.", "values": {"mean_surface_energy_J_per_m2": 1.62, "work_function_eV": [4.17, 2.57], "mean_tensile_surface_stress_averaged_over_directions_N_per_m": 1.6, "outer_atoms_move_out_from_slab_middle_A": [{"Ga": -0.04}, {"Sc": -0.25}], "moment_within_spheres_of_topmost_atoms_μB": [{"Ru": 0.2}, {"Ru": 0.1}], "their_moment_within_spheres_in_the_crystal_μB": [{"Ru": 0.31}, {"Ru": 0.31}]}, "structure": {"cell": {"a": 5.212, "b": 5.469, "c": 6.896}, "sites": [["Sc", "4e", 0, 0.25, 0.6395], ["Ru", "4a", 0, 0, 0], ["Ga", "4c", 0.25, 0.25, 0.25]], "relaxed_in": "r²SCAN", "starting_structure": "a calculated one from the Alexandria database", "slab": {"atoms": 24, "thickness_A": 16.6, "surface_cell": {"a": 5.11, "b": 5.11, "gamma": 115.4}}}, "ground_state": {"method": "r²SCAN", "program": "dft", "energy_above_hull_meV_per_atom": 37, "magnetic_order": "antiferromagnetic", "kind_of_order_is_decided_in_this_method": false}, "notes_on_the_results": {"notes": ["Another cut of this face gives 1.6 J/m².", "The remaining notes are on the crystal's structure and ground state.", "The crystal lies 37 meV per atom above another structure of this formula, one built by analogy with a form of ScRuSi, in space group P-62m.", "The magnetic order is undecided, since the lowest states are too close to rank with confidence. DFT often gives a metal weak moments that the real one lacks, so this one's may not be real.", "The ground state leaves out spin–orbit coupling, which is strong on Ru, and can change or remove the moments, and with them the order and any gap."]}, "run_times": {"this_property": ["The learned potential PET-OMat, first guess at the structure, which DFT may not use (12 atoms): 8 s on 4 vCPUs (Intel Xeon).", "The learned potential PET-OMat, screening and relaxations of candidate slabs, 3 runs (at most 96 atoms): from 53 s (1 face) to 3.3 min (12 faces) on 16 vCPUs, summing to 5.4 min.", "r²SCAN relaxation in a fixed cell, 6 runs (spin-polarised, cell with vacuum): from 2.7 min (24 atoms, 64 k-points, 5 steps) to 23 min (72 atoms, 20 k-points, 6 steps) on 16 vCPUs (Intel Xeon), summing to 65 min.", "r²SCAN single point, 10 runs (spin-polarised): from 38 s (12 atoms, 968 k-points) to 11 min (48 atoms, 66 k-points, cell with vacuum) on 16 vCPUs (Intel Xeon), summing to 52 min.", "r²SCAN single point (72 atoms, 42 k-points, spin-polarised, cell with vacuum): 11 min on 32 vCPUs (Intel Xeon).", "Together these used 39 vCPU-hours.", "These runs were for 6 cuts of its faces together."]}}